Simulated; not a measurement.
{"formula": "Na2HgI4", "space_group": "Fd-3m", "property": "band gap", "method": {"name": "HSE06, without phonons or spin–orbit coupling, but for the values that name the coupling", "program": "dft", "known_error": "In our tests on 150 semiconductors to which it gave 1 to 4 eV, HSE06 missed the measured gap by 0.3 eV on average, and was up to about 1 eV too narrow in ionic ones."}, "notes": ["The change that spin–orbit coupling makes to the gap is from HSE06 made self-consistent with it.", "In our tests on 16 gaps under 4 eV, HSE06 with the coupling was 0.2 eV narrower than measured on average, and it can be 1 eV narrower in an ionic crystal."], "values": {"band_gap_eV": 2.24, "gap_type": "direct", "valence_top_at": "Γ", "conduction_bottom_at": "Γ", "least_direct_gap_eV": 2.24, "band_gap_with_spin_orbit_eV": 1.91, "least_direct_gap_with_spin_orbit_eV": 1.91}, "structure": {"origin_choice": 2, "cell": {"a": 12.772}, "sites": [["Na", "16c", 0, 0, 0], ["Hg", "8b", 0.375, 0.375, 0.375], ["I", "32e", 0.2472, 0.2472, 0.2472]], "relaxed_in": "r²SCAN+rVV10", "starting_structure": "a calculated one from the Alexandria database"}, "ground_state": {"method": "r²SCAN+rVV10", "program": "dft", "energy_above_hull_meV_per_atom": 31, "band_gap_eV": 1.67, "band_gap_with_spin_orbit_eV": 1.38, "magnetic_order": "none"}, "run_times": {"this_property": ["HSE06 single point with band energies (14 atoms, 16 k-points, bands at 2 k-points): 35 s on 16 vCPUs (Intel Xeon).", "HSE06 single point (14 atoms, 2×2×2 k-mesh): 16 s on 16 vCPUs (Intel Xeon).", "HSE06+SOC single point (14 atoms, 2×2×2 k-mesh): 76 s on 16 vCPUs (Intel Xeon).", "Together these used 34 vCPU-minutes."]}}